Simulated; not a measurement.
{"formula": "YRhAgAu", "space_group": "Pmmm", "property": "optical response and colour of a metal", "method": {"name": "r²SCAN", "program": "dft", "known_error": "In our tests on 21 metals, its reflectance near 633 nm missed the measured one by 4 percentage points in the median, but by 19 to 28 in copper, TiN and AuAl₂, and in an earlier test by 38 in VN."}, "notes": ["The spectrum is that of independent particles, without local fields or spin–orbit coupling. The free electrons' damping isn't calculated, but taken as 0.1 eV. The transitions between bands are smeared by 0.1 eV, and their lifetimes, which would smooth peaks and dips, are left out.", "A reflectance is a flat surface's at normal incidence, and the colour is that of its mirror reflection in daylight. They and ε are means over polarisations. The film is free-standing and has that mean ε, and the sunlight is AM1.5G. The sphere is far smaller than the wavelength, and a value for a range is a mean over photon energy.", "r²SCAN puts the filled d bands of Ag and Au too high, so any transitions from them begin too low, in a true metal by some tenths of an eV.", "The lowest plasmon is taken as the first energy at which ε₁ rises through zero with an ε₂ under 2, or under 5 if that zero is sharp. The strongest peak of energy loss can lie far higher. Over 8 eV ε₁ often grazes zero, so the plasmon can be many eV wide, and another zero could have counted. Its energy hasn't been tested against measurement."], "values": {"unscreened_plasma_energy_of_free_electrons_eV": 3.44, "least_unscreened_plasma_energy_over_polarisations_eV": 3.3, "polarisation_of_plasmon_and_onset": "none, as they are those of the mean ε", "lowest_plasmon_eV": 11.18, "interband_onset_eV": null, "reflectance_percent": {"450 nm": 58, "550 nm": 57, "633 nm": 58, "650 nm": 59}, "permittivity_at_633_nm": {"ε1": 1.0, "ε2": 25}, "interband_ε2": {"0.5 eV": 8.7, "0.75 eV": 17, "1 eV": 29, "1.25 eV": 40, "1.5 eV": 43, "2 eV": 25, "3 eV": 18, "5 eV": 4.7}, "colour_CIELAB": {"L*": 80, "a*": 0, "b*": -1, "C*": 1}, "sunlight_absorbed_by_an_opaque_piece_percent": 42, "daylight_through_a_10_nm_film_percent": 17, "width_of_hyperbolic_range_eV": 0.0, "absorption_of_a_small_sphere_in_water_um2_per_um3": {"400 to 700 nm": 12, "700 to 1350 nm": 3.0}, "mean_interband_ε2_from_800_to_2500_nm": 29}, "structure": {"cell": {"a": 4.002, "b": 4.095, "c": 4.428}, "sites": [["Y", "1a", 0, 0, 0], ["Rh", "1f", 0.5, 0.5, 0], ["Ag", "1g", 0, 0.5, 0.5], ["Au", "1d", 0.5, 0, 0.5]], "relaxed_in": "r²SCAN", "starting_structure": "a calculated one from the Alexandria database"}, "ground_state": {"method": "r²SCAN", "program": "dft", "energy_above_hull_meV_per_atom": 58, "magnetic_order": "none"}, "notes_on_the_results": {"notes": ["The free electrons' plasma energy is 3.44 eV (3.5 along a, 3.5 along b and 3.3 along c). The mean ε₁ first rises through zero at 0.53 eV, but with an ε₂ of 17 that is too damped to count as a plasmon. The lowest zero that is sharp, or has little loss, is the plasmon at 11.18 eV.", "Up to 8 eV, the mean ε₂ of the transitions between bands has a local peak of 46 at 1.4 eV. It is already over 1 at 0.3 eV, the lowest energy that is looked at, so no onset is given. A clear window, in which it stays under 1 just above the plasmon, is looked for only where the plasmon lies under 5 eV.", "At 633 nm, by axis, ε is 12 + 24i along a, −4.5 + 26i along b and −4.4 + 25i along c. Depending on the polarisation, it reflects 52% along a, 61% along b and 61% along c, a contrast of 9 points.", "Between 0.5 and 5 eV, a small sphere of it in water absorbs with its most prominent peak at 4.76 eV, where its cross-section for each volume is 104 μm² per μm³ and ε is −3.5 + 4.2i for the polarisation that absorbs most. The sphere's plasmon needs ε₁ near −3.5 and a small ε₂.", "From 5.36 eV to 7.32 eV, ε₁ is negative for one polarisation and positive for another, and that is the widest of several such stretches. But to count as hyperbolic it has to be larger in size than ε₂ in both, and no such range is 0.05 eV wide. Within that stretch it comes nearest at 6.49 eV, where ε is −1.2 + 5.2i along a, −1.6 + 4.5i along b and 1.8 + 5.0i along c."]}, "run_times": {"this_property": ["r²SCAN single point with independent-particle optics (4 atoms, 784 k-points, 392-point k-mesh for the optics, 66 bands, k·p interpolation between the k-points): 33 s on 4 vCPUs (AMD EPYC)."]}}